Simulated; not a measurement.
{"formula": "Sr2LaNbN4", "space_group": "Pmn2_1", "property": "band gap under pressure", "method": {"name": "r²SCAN, from cells of slightly less and more volume with the shape and atoms relaxed, at 0 K", "program": "dft", "known_error": "In our tests of r²SCAN on nine mostly stiff crystals without moments, the gap's dE/d ln V was on average 1.0 eV from the measured one and its dE/dP 7 meV per GPa, though a soft crystal's error per GPa can be many times that."}, "notes": ["The remaining notes are on the crystal's structure and ground state.", "The gap in r²SCAN is typically 20 to 30% too narrow, by our tests."], "caution": "Some of these results are doubtful; see the notes after them.", "values": {"gap_slope_with_pressure_meV_per_GPa": -12.4, "gap_slope_with_log_volume_eV": 0.97, "least_direct_gap_slope_with_log_volume_eV": null, "hydrostatic_bulk_modulus_GPa": 77.7}, "structure": {"cell": {"a": 7.767, "b": 7.113, "c": 5.64}, "sites": [["Sr", "4b", 0.2448, 0.1664, 0], ["La", "2a", 0, 0.3614, 0.494], ["Nb", "2a", 0, 0.6736, 0.9693], ["N", "2a", 0, 0.4047, 0.0546], ["N", "2a", 0, 0.6668, 0.6284], ["N", "4b", 0.2191, 0.8053, 0.0438]], "relaxed_in": "r²SCAN", "starting_structure": "a calculated one from the Alexandria database"}, "ground_state": {"method": "r²SCAN", "program": "dft", "energy_above_hull_meV_per_atom": 21, "band_gap_eV": 2.09, "magnetic_order": "none"}, "notes_on_the_results": {"notes": ["With 2% less and more volume (steps of 0.02 in ln V), and the shape and atoms relaxed, the pressure changes by +1.60 and −1.51 GPa, which is a bulk modulus of 77.7 GPa. Each 1% of volume changes a by 0.22%, b by −0.03% and c by 0.81%.", "The r²SCAN gap changes by −16 meV when squeezed and by +23 meV when stretched, so dE/d ln V is 0.97 eV and dE/dP is −12.4 meV per GPa.", "The least direct gap changes by −5 meV when squeezed and by +13 meV when stretched. Those make no single slope. The squeezed side alone gives a dE/d ln V of 0.23 eV and the stretched side 0.67, and neither counts as a result.", "A slope of under 1 eV in the volume is within the method's error, so even its sign is unsure."]}, "run_times": {"this_property": ["r²SCAN relaxation in a fixed cell, 6 runs (16 atoms, 120 k-points): from 16 s (3 steps) to 27 s (5 steps) on 16 vCPUs (AMD EPYC), summing to 2.2 min.", "r²SCAN single point with band energies, 3 runs (16 atoms, 36 k-points, bands at 47 k-points): 12 to 13 s each on 16 vCPUs (AMD EPYC), summing to 38 s.", "Together these used 46 vCPU-minutes."]}}